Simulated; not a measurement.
{"material": "amorphous Si₆₄Mg₃₆ oxide", "nominal_atomic_percent": {"Mg": 13.64, "O": 62.12, "Si": 24.24}, "how_its_cells_were_made": "The learned potential PET-MAD-S 1.6 cooled 6 melts of about 99 atoms (starting temperature 3400 to 4200 K) at 75 to 92 K/ps, with its pressure corrected to DFT's, to 45% of their starting temperature, and then to 300 K in a few ps. VASP, in r²SCAN+rVV10 without spin, then relaxed each glass's atoms and volume at 0 K. Springs kept the hot anions from pairing. So fast a quench leaves more disorder than a real glass has, and the composition may really crystallise or unmix.", "cell": "Number 1 of 6. One cell's values scatter about the glass's.", "atoms_in_the_cell": {"Mg": 14, "O": 62, "Si": 24}, "structure": {"method": "A learned potential's quench, last relaxed in r²SCAN+rVV10 by our DFT code.", "cubic_cell_side_angstrom": 10.876, "positions_angstrom": {"Mg": [[4.18, 2.22, 4.57], [5.23, 4.72, 4.62], [2.12, 6.28, 4.18], [7.93, 2.58, 7.94], [5.96, 0.66, 0.73], [6.05, 0.78, 6.73], [0.73, 1.28, 1.01], [8.98, 0.02, 6.74], [8.3, 5.51, 6.57], [6.18, 9.46, 8.67], [10.28, 7.68, 6.25], [2.45, 2.9, 6.81], [2.06, 3.88, 9.58], [6.07, 3.22, 2.23]], "O": [[3.3, 8.71, 4.23], [8.72, 0.89, 8.46], [5.56, 5.17, 7.73], [4.3, 0.68, 5.69], [8.57, 7.86, 2.28], [0.48, 7.94, 9.33], [5.88, 5.4, 10.32], [6.29, 5.13, 2.06], [4.07, 3.68, 3.11], [6.0, 7.61, 8.72], [4.76, 10.41, 7.84], [10.36, 5.06, 9.31], [7.28, 2.12, 1.21], [10.82, 7.38, 1.0], [0.31, 3.83, 3.75], [2.33, 8.43, 0.28], [6.13, 2.54, 4.06], [1.14, 7.65, 5.23], [1.93, 10.74, 1.43], [9.36, 9.58, 9.86], [10.17, 9.28, 7.35], [9.63, 5.59, 2.74], [8.72, 5.97, 0.33], [8.39, 3.52, 10.14], [7.08, 4.45, 5.47], [2.14, 2.29, 4.88], [5.98, 2.5, 7.89], [9.79, 3.26, 1.49], [4.08, 6.29, 4.59], [5.44, 8.07, 3.07], [5.65, 8.17, 5.62], [2.43, 9.71, 6.43], [1.84, 6.0, 10.61], [9.37, 1.12, 0.09], [2.56, 1.04, 7.74], [6.28, 7.62, 0.73], [9.98, 0.38, 5.25], [1.04, 9.97, 4.07], [0.16, 1.33, 3.08], [3.19, 10.73, 10.02], [9.23, 3.78, 7.31], [7.23, 9.86, 6.87], [3.11, 4.09, 0.59], [1.1, 3.88, 7.74], [1.99, 2.49, 2.17], [4.55, 9.76, 1.07], [4.61, 1.97, 1.3], [10.36, 5.88, 6.75], [4.3, 3.58, 6.06], [6.99, 10.72, 10.11], [8.64, 3.23, 3.82], [1.89, 5.77, 2.39], [6.94, 9.89, 1.94], [0.75, 10.59, 9.15], [7.87, 5.71, 8.71], [7.71, 9.32, 4.37], [4.13, 6.41, 1.14], [1.52, 1.99, 10.12], [9.55, 10.22, 2.77], [3.58, 3.53, 8.48], [7.68, 1.78, 6.02], [8.23, 7.44, 6.07]], "Si": [[8.66, 2.53, 0.56], [10.56, 4.61, 7.7], [2.93, 9.92, 0.55], [10.65, 9.33, 8.86], [5.71, 6.07, 0.92], [1.2, 2.48, 3.62], [3.53, 10.81, 6.91], [1.1, 7.47, 10.74], [5.72, 8.78, 1.68], [8.84, 5.09, 9.87], [3.48, 3.0, 1.77], [8.57, 0.12, 9.86], [8.22, 9.32, 2.86], [1.93, 9.05, 5.03], [4.9, 3.67, 7.61], [9.76, 4.0, 2.98], [6.23, 6.09, 8.89], [10.58, 10.86, 3.88], [4.62, 7.8, 4.43], [9.46, 6.71, 1.58], [2.01, 0.71, 9.28], [2.74, 5.63, 1.09], [7.21, 8.64, 5.78], [7.44, 2.95, 4.92]]}}, "density": {"method": "The volume that VASP's r²SCAN+rVV10 gave after the learned potential's quench.", "known_error": "It was 4% from the measured density (root mean square) in 45 oxide glasses and dense films.", "g_per_cm3": 2.59}, "thermal_conductivity": {"method": "Calculated by the harmonic theory of Allen and Feldman, in r²SCAN+rVV10 without spin, by our plane-wave PAW DFT code. That relaxed the cell's atoms again at its volume, to 0.003 eV/Å, and found its force constants by perturbation theory, at 500 eV and Γ. They were interpolated to 4×4×4 wavevectors, with the long-ranged forces of the Born charges. A mode's diffusivity sums its couplings to the others by the heat flux, and we gave that sum's delta function a Gaussian's standard deviation of 1.4 meV, which is four spacings of the lower half of the modes. The modes have Bose–Einstein statistics, and the structure is frozen at every temperature. Anharmonicity, the long free paths of sound waves, any electrons' heat and a film's interfaces are left out.", "known_error": "It usually reads low, and it failed its check on films. For about 55 bulk oxide glasses at room temperature, it gave a median 0.8 of the measured value, and 0.65 to 1.1 for eight in ten. About a quarter of those were measured as diffusivities, which we multiplied by our own heat capacities. For 19 oxide and nitride films the median was 0.8 too, but that range was 0.5 to 1.6, and it predicted the changes between one laboratory's films no better than assuming none. In–Zn and In–Ga–Zn oxides read 0.45 to 0.75, and no oxide of Hf or Zr could be checked. Other temperatures are nearly unchecked, and the cold values can be much lower still, as Si₃N₄'s was at 100 K.", "at_300_k_w_per_m_k": 1.01, "along_x_y_and_z_at_300_k_w_per_m_k": [1.17, 0.984, 0.865], "by_temperature_w_per_m_k": {"100 K": 0.481, "150 K": 0.689, "200 K": 0.833, "250 K": 0.933, "300 K": 1.01, "400 K": 1.1, "500 K": 1.16, "600 K": 1.2}}, "dielectric_response": {"method": "Perturbation theory in r²SCAN+rVV10 by our DFT code, on a shifted 2×2×2 mesh, with the ions' part from the harmonic modes at Γ. One soft mode can dominate that part in a cell.", "known_error": "These weren't themselves checked against measurements. In 356 oxide cells both constants were a median 2% above those of a method in VASP, whose static constant erred by about 25% against measured oxides. That one was 1.6 to 1.8 times too high for five of nine films with much La or Zr, and only 0.4 to 0.6 of the four highest measured constants, those of Nb₂O₅, SrTa₂O₆, LaLuO₃ and a bismuth borate.", "electronic_dielectric_constant": 2.41, "static_dielectric_constant": 5.96, "mean_born_charges_e": {"Mg": 2.02, "O": -1.67, "Si": 3.14}}, "run_times": ["r²SCAN+rVV10 relaxation, perturbation theory with a field and Allen–Feldman sums in our DFT code (100 atoms): 387 s on 16 vCPUs (AMD EPYC)."]}